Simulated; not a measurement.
{"formula": "SrS3", "space_group": "P-42_1m", "property": "refractive index and optical absorption", "method": {"name": "r²SCAN by independent particles, moved to HSE06's gap, without excitons, local fields, phonons or spin–orbit coupling", "program": "dft", "known_error": "In our tests on 54 crystals with direct gaps over 1.2 eV, it missed the refractive index measured below the gap by 3% on average, while Abbe numbers were about a quarter too high, and absorption near the edge was often only half the measured."}, "notes": ["Local fields, which are strong in a molecule or a molecular ion, would lower the index most along its bonds, and can halve the birefringence.", "The onsets share the error of HSE06's gap. In our tests on 150 semiconductors to which it gave 1 to 4 eV, HSE06 missed the measured gap by 0.3 eV on average, and was up to about 1 eV too narrow in ionic ones.", "The remaining notes are on the crystal's structure and ground state.", "The gap in r²SCAN is typically 20 to 30% too narrow, by our tests."], "caution": "The crystal's structure or ground state is in some doubt; see the notes after the results.", "structure": {"cell": {"a": 6.752, "c": 3.96}, "sites": [["Sr", "2a", 0, 0, 0], ["S", "2c", 0, 0.5, 0.1937], ["S", "4e", 0.1847, 0.6847, 0.4736]], "relaxed_in": "r²SCAN", "starting_structure": "a calculated one from the Materials Cloud three-dimensional crystals database, as copied in the data set Massive Atomic Diversity"}, "values": {"refractive_index_at_long_wavelengths": 2.41, "electronic_permittivity": 5.8, "refractive_index_at_589_nm": 2.54, "refractive_index_at_589_nm_by_polarisation": {"across c": 2.61, "along c": 2.41}, "birefringence_at_long_wavelengths": 0.155, "birefringence_at_589_nm": 0.191, "abbe_number": null, "onset_of_direct_absorption_at_1_per_μm_eV": 2.82, "onset_above_band_gap_eV": 0.24, "onset_of_direct_absorption_at_10_per_μm_eV": 3.82, "direct_absorption_at_589_nm_per_μm": 0, "efficiency_of_an_ideal_solar_cell_0.5_μm_thick_by_direct_absorption_percent": 7.3}, "ground_state": {"method": "r²SCAN", "program": "dft", "energy_above_hull_meV_per_atom": 40, "magnetic_order": "none"}, "notes_on_the_results": {"notes": ["Every transition is moved up by 0.72 eV, which makes the least direct gap 2.59 eV, as in HSE06. That is also its band gap, to within 0.02 eV.", "The transition across r²SCAN's least direct gap, at Γ, is weak: its Kane energy 2|p|²/m is 0.48 eV, as a mean over polarisations (0.71 across c and 0.00 along c). That is summed over the 2 transitions within about 0.03 eV of the lowest. The first transition at that point whose mean Kane energy is 1 eV or more lies 1.42 eV higher.", "Some polarisation reaches 1 per μm at 2.72 eV, and at 3.29 eV all of them do, a spread of 0.57 eV. By axis, it is first reached at 2.72 eV across c and 3.29 eV along c.", "Up to 10 eV, the mean ε₂, smoothed, has peaks of 7.5 at 5.0 eV, 10 at 5.9 eV and 6.9 at 7.6 eV.", "The mean index rises by 0.1303 from 656 to 486 nm, for an Abbe number of 11.9, which doesn't count, since the crystal absorbs at or near those wavelengths.", "Sunlight (AM1.5G) offers 5.2 mA/cm² above the band gap of 2.58 eV, of which a film 500 nm thick on a mirror, with no reflection at its front, absorbs 3.5. With only the radiative loss of a perfect absorber with that gap, a film's efficiency would be 7.3%.", "The remaining notes are on the crystal's structure and ground state.", "Another structure of this formula, one from the Materials Project in space group Aea2, lies 7 meV per atom below the crystal."]}, "run_times": {"this_property": ["HSE06 single point with band energies (8 atoms, 54 k-points, bands at 3 k-points): 19 s on 16 vCPUs (AMD EPYC).", "r²SCAN single point with independent-particle optics, 2 runs (8 atoms, 80 k-points): 8 s (1 k-point for the optics, 24 empty bands) and 71 s (45 empty bands) on 4 vCPUs (AMD EPYC).", "Together these used 10 vCPU-minutes."]}}